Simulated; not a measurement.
{"formula": "Y2Zr5Ir3", "space_group": "Cmc2_1", "property": "Bader charges", "method": {"name": "r²SCAN, with Bader's analysis of the density", "program": "our DFT code", "known_error": "In our tests on over 100 crystals, our DFT code's and VASP's mean charges of an element differed by 0.01 e in the median, and by about 0.3 e at most, in perchlorates, where our DFT code's match a calculation with all the electrons."}, "notes": ["Sites are numbered by element in the order of the structure's list, and are given only where an element's atoms differ by 0.05 e or more.", "A Bader charge is not an oxidation state: in a salt it's usually smaller, and in an alloy it also counts how the atoms share the space.", "Our own script averages the atoms' charges, and gives any maximum of the density on a bond between two like atoms of a non-metal or metalloid to those atoms.", "Electrons between the atoms, as in an electride, count as an atom's unless the density has a maximum there.", "The values leave out spin–orbit coupling."], "values": {"mean_charges_e": {"Y": 1.45, "Zr": 1.19, "Ir": -2.95}, "charges_of_unlike_sites_e": {"Y1": 1.57, "Y2": 1.33, "Zr1": 0.92, "Zr2": 1.34, "Zr3": 0.9, "Zr4": 1.43, "Zr5": 1.35, "Ir1": -2.96, "Ir2": -3.01, "Ir3": -2.88}, "mean_basin_volumes_Å3": {"Y": 16.8, "Zr": 17.1, "Ir": 33.2}}, "structure": {"cell": {"a": 4.566, "b": 27.439, "c": 6.993}, "sites": [["Y", "4a", 0, 0.0225, 0], ["Y", "4a", 0, 0.3272, 0.0049], ["Zr", "4a", 0, 0.0973, 0.6374], ["Zr", "4a", 0, 0.2036, 0.2185], ["Zr", "4a", 0, 0.209, 0.7964], ["Zr", "4a", 0, 0.3728, 0.4902], ["Zr", "4a", 0, 0.4469, 0.844], ["Ir", "4a", 0, 0.1036, 0.2475], ["Ir", "4a", 0, 0.2724, 0.5104], ["Ir", "4a", 0, 0.4515, 0.225]], "relaxed_in": "r²SCAN", "starting_structure": "a calculated one from the Alexandria database"}, "ground_state": {"method": "r²SCAN", "program": "our DFT code", "energy_above_hull_meV_per_atom": 38, "magnetic_order": "none"}, "run_times": {"this_property": ["Our DFT code, r²SCAN single point with Bader charges (20 atoms, 288 k-points): 53 s on 16 vCPUs (AMD EPYC)."]}}